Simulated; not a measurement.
{"formula": "Sc2MgZr3", "space_group": "Cmcm", "property": "magnetic moments under pressure", "method": {"name": "r²SCAN, from cells of slightly less and more volume with the shape and atoms relaxed, at 0 K", "program": "dft", "known_error": "In our tests of r²SCAN on three strongly magnetic metals, the net moment's fall with pressure was within 12% of the measured one in two of them, but three times too small in YFe₂, and in 29 crystals whose d ln m/d ln V was 1 or more, another meta-GGA found no magnetic order in half, and typically differed by a factor of two in the rest."}, "notes": ["The remaining notes are on the crystal's structure and ground state.", "r²SCAN can give a metal moments that are too large, or that the real one lacks, and can choose the wrong order."], "values": {"log_moment_slope_with_log_volume": 0.33, "hydrostatic_bulk_modulus_GPa": 67.3}, "structure": {"cell": {"a": 4.582, "b": 13.498, "c": 9.171}, "sites": [["Sc", "4a", 0, 0, 0], ["Sc", "4c", 0, 0.1673, 0.25], ["Mg", "4c", 0, 0.5004, 0.25], ["Zr", "4c", 0, 0.8295, 0.25], ["Zr", "8f", 0, 0.3274, 0.0053]], "relaxed_in": "r²SCAN", "starting_structure": "a calculated one from the Alexandria database"}, "ground_state": {"method": "r²SCAN", "program": "dft", "energy_above_hull_meV_per_atom": 68, "magnetic_order": "ferromagnetic"}, "notes_on_the_results": {"notes": ["With 2% less and more volume (steps of 0.02 in ln V), and the shape and atoms relaxed, in the same magnetic order, the pressure changes by +1.39 and −1.30 GPa, which is a bulk modulus of 67.3 GPa. Each 1% of volume changes a by 0.29%, b by 0.37% and c by 0.33%.", "The integral of the spin density's size, which is 0.31 μB per atom, changes by −0.75% when squeezed and by +0.55% when stretched, so d ln m/d ln V is 0.33. The net moment changes by −0.015 and +0.010 μB per formula unit."]}, "run_times": {"this_property": ["r²SCAN relaxation in a fixed cell, 6 runs (12 atoms, 324 k-points, spin-polarised): from 17 s (1 step) to 38 s (4 steps) on 16 vCPUs (AMD EPYC), summing to 2.8 min."]}}